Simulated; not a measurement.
{"material": "amorphous SiO₂/largely crystalline HfO₂ with an oxide layer of Ca, at 3.6×10¹⁴ cations/cm²", "family": "thinner and thicker dipole layers between amorphous silica and largely crystalline hafnia", "design": {"dopant": "Ca", "codopant": null, "share": 50, "cations": 4}, "added_cations_1e14_per_cm2": {"Ca": 3.63}, "method": "Learned potentials made this structure. NEP89 quenched the two films, and PET-MAD relaxed them, and then, with every mass set to 25 u, melted the middle of the stack at 5000 K, held it at 3200 K for 4.5 ps, cooled it to 1400 K in 9 ps and then to 100 K, and relaxed it. r²SCAN at 500 eV (PAW, Γ point, dipole correction) then relaxed it for up to 12 steps, towards 0.12 eV/Å. Atoms tagged 0 stayed where the potentials put them, and those tagged 2 moved as one body. The undoped stacks' and crystalline oxides' values were calculated beforehand in the DFT code, with the same PAW files. A threshold shift is the vacuum step of a blank, which is the same stack with a layer of HfO₂, less this stack's. The blank's layer has as many cations as this one. What HSE06 adds to the blank is taken from a blank with eight. No cell was tested for whether bonds still join the silica to the hafnia.", "check_against_measurements": "At this dose the method failed its check. With La, Al and Y, mean shifts from the blank were 0.165 V off, where predicting no shift gives 0.166, though the three came out in the measured order. From the stack with no layer, which wasn't the check's zero, they were 0.05 V off. The measured values were interpolated or scaled from other doses, and the other elements and quantities are unchecked at this one. No measured shift was compared for Ca.", "limits": "There is no silicon channel, gate metal or fixed charge, and the layer was put at the interface by hand. The potentials have no explicit long-range electrostatics. PET-MAD's energies favour large dipoles more than r²SCAN's do, so it probably exaggerates differences between layers. The slab's free faces can set its gap. The melt's height is fixed by an assumed volume for each oxide, which the added thickness mostly repeats.", "note": "This is one small glass. Its step scatters from glass to glass by 0.6 to 1.2 V, depending on the layer, so only the mean of many is a prediction. A state's shares are as the DFT code divides it among the atoms, and another division would give other shares.", "zero_of_the_shifts": "The blank only adds HfO₂ to HfO₂, which should shift nothing, yet its vacuum step lies 0.21 ± 0.05 V from that of the stack with no layer, for an unknown cause. So the zero of these shifts is unsure by about that much, and those from the blank were mostly more negative than the measured ones.", "threshold_shift_of_all_cells_V": {"mean": -0.455, "standard_error": 0.08, "cells": 128, "mean_from_the_stack_with_no_layer": -0.241}, "r2SCAN": {"vacuum_step_hafnia_less_silica_eV": -0.285, "slab_gap_eV": 2.922, "highest_filled_state_shares": {"O": 0.96, "Si": 0.02, "Hf": 0.0, "Ca": 0.02}, "lowest_empty_state_shares": {"O": 0.56, "Si": 0.44, "Hf": 0.0, "Ca": 0.0}, "threshold_shift_V": -1.353, "largest_force_left_eV_per_angstrom": 0.1, "dopants": {"Ca": {"effective_coordination_number": 4.57, "oxygen_bond_angstrom": 2.352, "share_of_its_oxygens_on_Si": 0.64, "share_of_its_oxygens_on_Hf": 0.57}}, "Si_O_Si_bridges": 42, "oxygens_on_one_Si": 11, "O_O_bonds": 0}, "HSE06_on_that_structure": {"vacuum_step_hafnia_less_silica_eV": -0.399, "slab_gap_eV": 3.986}, "structure_from_the_learned_potentials": {"cell_angstrom": [10.5, 10.5, 28.0], "elements": "O O Si O Si O Si O O O O Si O Si O O Si O O O O O O Si O O O O Si O O O Si Si Si O O Si O O Si O Si O O Si Si O O Si O Si Si O Si Si O O O O O O O O O O O Si O O Si Si O O Hf Hf O O O Hf Hf O O O O Hf Hf O Hf O Hf Hf O O O O O O O Hf Hf O O O O O O O O O Hf Hf O O O Hf Hf O O Hf O Hf O O O O Hf O Hf Hf O Hf Hf O O O O O Hf O Hf O O O O Ca O Ca Ca O Ca O", "tags": "00001100111011010101000000110000100001011011001110101111010001100100101011122122111212212221211121221111211112211212122221222111222112221212122111111111", "positions_angstrom": [[2.664, 7.051, 7.68], [5.564, 3.476, 8.152], [6.219, 0.589, 7.182], [2.446, 10.055, 9.092], [4.109, 3.397, 12.171], [5.889, 1.107, 10.538], [6.163, 3.412, 6.651], [1.375, 8.033, 5.647], [4.095, 9.736, 11.305], [5.12, 7.558, 12.4], [0.671, 10.0, 14.444], [8.824, 4.387, 7.469], [4.434, 1.682, 16.92], [6.295, 5.052, 14.025], [7.292, 1.156, 8.294], [0.163, 8.171, 12.457], [5.41, 6.345, 6.158], [3.85, 7.425, 9.868], [6.736, 7.254, 5.848], [2.618, 7.501, 12.12], [0.376, 8.959, 7.899], [8.032, 5.595, 8.149], [9.531, 3.603, 8.709], [0.558, 3.048, 8.731], [3.46, 4.846, 8.73], [6.916, 9.828, 6.447], [4.309, 1.8, 12.458], [4.896, 4.507, 13.125], [0.179, 8.973, 6.3], [4.008, 6.889, 5.464], [3.392, 2.081, 8.752], [5.607, 4.732, 5.834], [1.088, 3.945, 11.627], [7.649, 8.38, 6.639], [3.836, 6.4, 8.607], [9.908, 4.815, 6.328], [5.872, 1.86, 6.184], [10.266, 9.613, 13.174], [5.21, 6.528, 7.756], [9.078, 6.729, 10.333], [9.384, 1.722, 12.062], [7.77, 8.082, 8.249], [4.028, 8.08, 11.402], [8.727, 9.258, 13.618], [9.162, 8.438, 6.001], [3.307, 0.58, 8.129], [7.879, 6.811, 9.255], [10.315, 0.368, 12.086], [10.247, 3.174, 12.162], [0.934, 4.253, 6.223], [0.819, 5.576, 11.627], [4.21, 3.451, 9.015], [7.403, 0.743, 9.953], [6.06, 10.361, 12.928], [1.563, 8.728, 8.914], [5.083, 0.486, 11.813], [0.987, 2.714, 5.601], [4.534, 3.612, 10.613], [1.383, 4.032, 7.752], [1.86, 5.415, 5.59], [4.829, 0.07, 7.878], [1.243, 3.239, 10.162], [7.769, 9.789, 10.415], [2.594, 0.757, 6.674], [7.766, 3.491, 6.67], [6.371, 1.368, 15.612], [0.278, 0.039, 5.794], [2.464, 6.873, 6.06], [6.623, 6.464, 10.189], [0.528, 1.597, 7.983], [1.09, 7.193, 11.6], [1.073, 1.298, 6.453], [1.896, 8.925, 17.258], [2.503, 3.733, 12.388], [8.868, 5.236, 18.209], [2.328, 8.63, 22.116], [0.858, 8.633, 20.722], [1.745, 1.068, 17.339], [8.829, 8.641, 20.515], [2.33, 1.628, 22.115], [8.83, 8.695, 18.419], [10.061, 10.35, 18.857], [4.478, 4.976, 16.774], [1.182, 10.381, 22.536], [9.391, 0.985, 16.487], [2.329, 5.126, 22.113], [10.246, 3.379, 21.0], [9.824, 5.737, 16.567], [7.583, 5.131, 22.1], [3.627, 6.878, 22.486], [4.992, 6.88, 21.01], [0.541, 10.361, 16.431], [3.626, 10.379, 22.491], [4.741, 3.385, 18.899], [2.292, 6.654, 18.282], [6.989, 4.84, 17.604], [8.829, 1.63, 20.518], [7.066, 9.413, 15.756], [0.861, 5.128, 20.717], [4.99, 10.38, 21.012], [3.38, 4.949, 18.479], [6.553, 3.853, 15.029], [4.431, 10.343, 18.8], [9.96, 6.926, 18.911], [3.575, 8.634, 20.53], [5.923, 6.393, 14.984], [6.984, 2.029, 17.942], [4.894, 8.506, 16.939], [7.633, 7.266, 17.593], [6.104, 8.631, 20.716], [4.993, 3.379, 21.01], [3.18, 1.798, 18.42], [9.596, 3.396, 18.719], [6.107, 1.628, 20.723], [7.43, 10.126, 18.428], [10.248, 6.88, 20.998], [3.486, 8.492, 18.367], [8.88, 6.883, 22.468], [6.436, 10.378, 22.534], [7.582, 8.631, 22.102], [8.832, 5.132, 20.515], [5.82, 6.554, 17.085], [1.182, 3.38, 22.536], [8.878, 10.383, 22.478], [3.578, 1.627, 20.529], [7.474, 5.577, 13.076], [7.38, 0.321, 14.335], [1.875, 6.725, 15.269], [7.584, 1.629, 22.106], [10.244, 10.383, 21.003], [3.627, 3.376, 22.486], [5.943, 0.008, 17.126], [8.83, 1.529, 18.317], [6.107, 5.131, 20.716], [6.437, 3.384, 22.531], [1.185, 6.877, 22.531], [4.8, 6.798, 18.875], [8.877, 3.382, 22.471], [0.901, 7.04, 16.85], [3.578, 5.126, 20.529], [5.846, 3.187, 16.792], [0.86, 1.631, 20.721], [6.438, 6.882, 22.529], [9.906, 8.562, 16.651], [8.487, 1.854, 10.669], [8.342, 7.551, 15.262], [2.129, 3.508, 18.438], [8.069, 4.8, 11.119], [3.691, 6.636, 14.103], [1.159, 7.762, 10.055], [7.318, 8.056, 11.797], [8.444, 1.711, 13.34]]}, "structure_after_r2SCAN": {"cell_angstrom": [10.5, 10.5, 28.0], "elements": "O O Si O Si O Si O O O O Si O Si O O Si O O O O O O Si O O O O Si O O O Si Si Si O O Si O O Si O Si O O Si Si O O Si O Si Si O Si Si O O O O O O O O O O O Si O O Si Si O O Hf Hf O O O Hf Hf O O O O Hf Hf O Hf O Hf Hf O O O O O O O Hf Hf O O O O O O O O O Hf Hf O O O Hf Hf O O Hf O Hf O O O O Hf O Hf Hf O Hf Hf O O O O O Hf O Hf O O O O Ca O Ca Ca O Ca O", "tags": "00001100111011010101000000110000100001011011001110101111010001100100101011122122111212212221211121221111211112211212122221222111222112221212122111111111", "positions_angstrom": [[2.664, 7.051, 7.68], [5.564, 3.476, 8.152], [6.219, 0.589, 7.182], [2.446, 10.055, 9.092], [3.984, 3.18, 12.117], [5.807, 0.977, 10.47], [6.163, 3.412, 6.651], [1.375, 8.033, 5.647], [4.043, 9.584, 11.304], [4.985, 7.431, 12.491], [0.43, 9.637, 14.387], [8.824, 4.387, 7.469], [3.861, 0.96, 16.66], [6.081, 4.6, 14.011], [7.292, 1.156, 8.294], [-0.0, 8.007, 12.289], [5.41, 6.345, 6.158], [3.903, 7.326, 9.913], [6.736, 7.254, 5.848], [2.481, 7.359, 12.1], [0.376, 8.959, 7.899], [8.032, 5.595, 8.149], [9.531, 3.603, 8.709], [0.558, 3.048, 8.731], [3.46, 4.846, 8.73], [6.916, 9.828, 6.447], [4.182, 1.593, 12.384], [4.791, 4.226, 13.042], [0.179, 8.973, 6.3], [4.008, 6.889, 5.464], [3.392, 2.081, 8.752], [5.607, 4.732, 5.834], [1.008, 3.784, 11.657], [7.649, 8.38, 6.639], [3.836, 6.4, 8.607], [9.908, 4.815, 6.328], [5.872, 1.86, 6.184], [10.058, 9.378, 13.063], [5.21, 6.528, 7.756], [9.392, 6.632, 10.131], [9.259, 1.586, 12.108], [7.77, 8.082, 8.249], [3.914, 7.941, 11.461], [8.52, 8.995, 13.492], [9.162, 8.438, 6.001], [3.307, 0.58, 8.129], [8.06, 6.819, 9.254], [10.162, 0.207, 12.074], [10.165, 3.018, 12.186], [0.934, 4.253, 6.223], [0.73, 5.407, 11.603], [4.21, 3.451, 9.015], [7.361, 0.728, 9.933], [6.101, 10.235, 12.798], [1.562, 8.733, 8.908], [5.04, 0.341, 11.769], [0.987, 2.714, 5.601], [4.463, 3.52, 10.606], [1.383, 4.032, 7.752], [1.86, 5.415, 5.59], [4.829, 0.07, 7.878], [1.203, 3.137, 10.175], [7.806, 9.776, 10.315], [2.594, 0.757, 6.674], [7.766, 3.491, 6.67], [5.869, 0.86, 15.425], [0.278, 0.039, 5.794], [2.464, 6.873, 6.06], [6.897, 6.524, 10.325], [0.528, 1.597, 7.983], [0.964, 7.032, 11.484], [1.073, 1.298, 6.453], [1.346, 8.233, 17.039], [2.403, 3.515, 12.398], [8.393, 4.473, 17.97], [1.708, 7.857, 21.877], [0.238, 7.86, 20.483], [1.092, 0.375, 17.296], [8.209, 7.868, 20.276], [1.71, 0.856, 21.876], [8.282, 7.922, 18.175], [9.473, 9.602, 18.564], [3.984, 4.259, 16.554], [0.562, 9.609, 22.297], [8.705, 0.258, 16.179], [1.709, 4.354, 21.874], [9.626, 2.607, 20.761], [9.442, 4.89, 16.38], [6.963, 4.359, 21.861], [3.007, 6.106, 22.246], [4.372, 6.108, 20.771], [-0.001, 9.66, 16.334], [3.006, 9.607, 22.252], [4.166, 2.645, 18.657], [1.748, 5.92, 17.951], [6.456, 4.096, 17.557], [8.209, 0.858, 20.279], [6.536, 8.919, 15.445], [0.241, 4.356, 20.478], [4.37, 9.608, 20.773], [2.808, 4.223, 18.23], [6.246, 3.362, 14.997], [3.876, 9.589, 18.535], [9.387, 6.177, 18.686], [2.955, 7.862, 20.29], [5.574, 5.899, 14.93], [6.362, 1.248, 17.781], [4.283, 7.717, 16.605], [7.164, 6.523, 17.268], [5.484, 7.859, 20.477], [4.373, 2.607, 20.77], [2.644, 1.081, 18.193], [9.024, 2.6, 18.491], [5.487, 0.856, 20.484], [6.863, 9.346, 18.154], [9.628, 6.108, 20.759], [2.942, 7.757, 18.105], [8.26, 6.111, 22.229], [5.816, 9.606, 22.295], [6.962, 7.859, 21.862], [8.212, 4.36, 20.276], [5.348, 5.784, 16.969], [0.562, 2.608, 22.297], [8.258, 9.611, 22.239], [2.958, 0.855, 20.29], [7.374, 5.208, 13.259], [7.335, 0.072, 14.441], [1.43, 6.2, 14.949], [6.964, 0.857, 21.866], [9.624, 9.611, 20.764], [3.007, 2.603, 22.246], [5.39, -0.64, 16.847], [8.208, 0.766, 18.117], [5.487, 4.359, 20.476], [5.817, 2.611, 22.292], [0.565, 6.105, 22.292], [4.231, 6.086, 18.659], [8.257, 2.609, 22.232], [0.386, 6.321, 16.503], [2.958, 4.354, 20.29], [5.309, 2.52, 16.611], [0.24, 0.859, 20.481], [5.818, 6.11, 22.29], [9.371, 7.838, 16.382], [8.377, 1.824, 10.722], [7.706, 7.058, 14.925], [1.58, 2.788, 18.14], [8.267, 4.878, 11.264], [3.477, 6.722, 14.254], [1.259, 7.683, 9.99], [7.04, 8.3, 11.74], [8.341, 1.505, 13.399]]}, "run_times": ["melt and quench of 2 cells with the learned potential PET-MAD, 64 runs (152 atoms): 1,801 to 5,402 s each on 4 vCPUs (AMD EPYC, Intel Xeon).", "r²SCAN relaxation, 128 runs (152 atoms): 85 to 883 s each on 16 vCPUs (AMD EPYC, Intel Xeon).", "HSE06 single point, 4 runs (152 atoms): 352 to 643 s each on 16 vCPUs (AMD EPYC, Intel Xeon)."]}